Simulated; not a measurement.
{"formula": "NiRhBi6", "space_group": "C2/m", "property": "relaxed structure and formation energy", "method": {"name": "r²SCAN+rVV10", "program": "dft"}, "notes": ["A learned potential took the relaxation's first steps, and DFT finished it. No distortion of lower symmetry was looked for, except any that an order of spins or orbitals brings, so the crystal may be unstable against one.", "The values with spin–orbit coupling rest on a further run, with no atom moved. All the others leave it out. In our tests on four compounds of Pb, formation energies lay 0.12 eV per atom below measured enthalpies on average without the coupling, and 0.03 below with it.", "The hull is built from a list of measured and predicted phases of these elements, in the same method. Most of those were relaxed by a learned potential and then loosely by DFT, which in a few left the potential's cell as it was.", "In our tests the cohesive energies of 22 transition metals missed by 0.4 eV per atom on average, and a compound carries its elements' errors in proportion.", "Without spin–orbit coupling, which lowers free atoms of Tl, Pb, Bi and Po, the cohesive energy is too high.", "The states at the Fermi level are averaged over about 0.1 eV.", "A label such as Bi1 counts that element's sites, in the structure's order.", "The formation energy is relative to ferromagnetic fcc Ni, fcc Rh and rhombohedral Bi."], "structure": {"cell": {"a": 13.552, "b": 9.611, "c": 9.589, "beta": 134.92}, "sites": [["Ni", "4e", 0.25, 0.25, 0], ["Rh", "4f", 0.25, 0.25, 0.5], ["Bi", "4i", 0.1562, 0, 0.3191], ["Bi", "4i", 0.1626, 0, 0.9935], ["Bi", "8j", 0.0037, 0.3336, 0.6635], ["Bi", "8j", 0.1662, 0.3404, 0.1626]], "relaxed_in": "r²SCAN+rVV10", "before_relaxation": {"source": "a calculated one from the Alexandria database", "space_group": "C2/m", "cell": {"a": 13.726, "b": 9.734, "c": 9.721, "beta": 134.87}, "sites": [["Ni", "4e", 0.25, 0.25, 0], ["Rh", "4f", 0.25, 0.25, 0.5], ["Bi", "4i", 0.1565, 0, 0.3193], ["Bi", "4i", 0.1636, 0, 0.9954], ["Bi", "8j", 0.0036, 0.3341, 0.6641], ["Bi", "8j", 0.1657, 0.3396, 0.1623]]}}, "values": {"formation_energy_eV_per_atom": -0.07, "energy_above_hull_meV_per_atom": 18, "cohesive_energy_eV_per_atom": 3.32, "band_gap_eV": 0.0, "states_at_fermi_level_per_eV_per_atom": 0.41, "unenhanced_sommerfeld_coefficient_mJ_per_K2_per_mol_of_atoms": 0.96, "density_g_per_cm3": 10.63, "volume_Å3_per_atom": 27.64, "magnetic_order": "none", "formation_energy_with_spin_orbit_eV_per_atom": -0.02, "band_gap_with_spin_orbit_eV": 0.0, "states_at_fermi_level_with_spin_orbit_per_eV_per_atom": 0.43, "dimensions_of_bonding": 3, "is_polar": false, "nearest_neighbours_Å": {"Ni–Bi": 2.64, "Rh–Bi": 2.7}, "neighbours": {"Ni": "6 Bi (4 at 2.64 and 2 at 2.66 Å) [octahedron, angles 85 to 95°]", "Rh": "6 Bi (4 at 2.70 and 2 at 2.71 Å) [octahedron, angles 85 to 95°]", "Bi1": "2 Rh at 2.70 Å (126° apart) and 2 Bi at 3.06 and 3.18 Å", "Bi2": "2 Ni at 2.66 Å (129° apart) and 2 Bi at 3.06 and 3.18 Å", "Bi3": "1 Ni at 2.64 Å, 1 Rh at 2.70 Å (Ni–Bi–Rh 128°) and 2 Bi at 3.07 and 3.20 Å", "Bi4": "1 Ni at 2.64 Å, 1 Rh at 2.71 Å (Ni–Bi–Rh 127°) and 2 Bi at 3.07 and 3.19 Å"}, "lowest_mixture_of_other_formulas": [{"formula": "NiBi2", "space_group": "Pnnm", "share_of_atoms": 0.375, "formation_energy_eV_per_atom": -0.003, "structure_is_by_analogy": true}, {"formula": "RhBi2", "space_group": "P2_1/c", "share_of_atoms": 0.375, "formation_energy_eV_per_atom": -0.232, "structure_is_from": "the Materials Project"}, {"formula": "Bi", "share_of_atoms": 0.25}], "energy_above_that_mixture_meV_per_atom": 18}, "notes_on_the_results": {"notes": ["Another structure of this formula, one from the Materials Project in space group Pmc2_1, lies 5 meV per atom above the crystal, which counts as a tie, and its volume is about 5% smaller.", "No lower state came from starting with parallel or opposed spins."], "on_the_method": {"known_error": "On compounds with a large volume per atom in our tests, it missed measured formation enthalpies by 0.06 eV per atom and volumes by 1.7% on average. Its competing phases and elements may have used any of our builds. Put on one zero, their energies agreed within 0.13 meV per atom in nine of ten, but about one magnetic run in fifty ended in another state."}}, "run_times": {"relaxation_and_ground_state": ["The learned potential PET-OMat, first guess at the structure, which DFT may not use (16 atoms): 6 s on 4 vCPUs (Intel Xeon).", "r²SCAN+rVV10 single point, 12 runs: from 9 s (16 atoms, 72 k-points, light settings) to 55 s (32 atoms, 36 k-points, spin-polarised, light settings) on 16 vCPUs, summing to 4.2 min.", "r²SCAN+rVV10 relaxation (16 atoms, 105 k-points, 6 steps): 50 s on 16 vCPUs (Intel Xeon).", "r²SCAN+rVV10 single point with band energies (16 atoms, 105 k-points, bands at 171 k-points): 84 s on 16 vCPUs (Intel Xeon).", "r²SCAN+rVV10 single point with density of states (16 atoms, 45 k-points, 360-point k-mesh for the density of states): 24 s on 16 vCPUs (Intel Xeon).", "r²SCAN+rVV10+SOC single point with density of states (16 atoms, 45 k-points, 360-point k-mesh for the density of states): 93 s on 16 vCPUs (Intel Xeon).", "Together these used 2.3 vCPU-hours."]}}